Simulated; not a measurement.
{"formula": "CsSb2S4", "space_group": "P-1", "property": "band gap", "method": {"name": "HSE06, without phonons or spin–orbit coupling, but for the values that name the coupling", "program": "dft", "known_error": "In our tests on 150 semiconductors to which it gave 1 to 4 eV, HSE06 missed the measured gap by 0.3 eV on average, and was up to about 1 eV too narrow in ionic ones."}, "notes": ["HSE06's band edges were sought on its k-mesh, at points where the ground state's bands lie at or near their edges, and where its own levels pointed to a narrower gap. So a place that symmetry doesn't fix is usually taken from those bands, and is only rough.", "The change that spin–orbit coupling makes to the gap is from HSE06 made self-consistent with it.", "Coordinates of k are in the reciprocal axes of the conventional cell."], "structure": {"cell": {"a": 6.383, "b": 6.738, "c": 9.598, "alpha": 80.46, "beta": 88.55, "gamma": 75.43}, "sites": [["Cs", "2i", 0.177, 0.1653, 0.0667], ["Sb", "2i", 0.1612, 0.1842, 0.5468], ["Sb", "2i", 0.4195, 0.5952, 0.6763], ["S", "2i", 0.0863, 0.4779, 0.7154], ["S", "2i", 0.2068, 0.8445, 0.4072], ["S", "2i", 0.3142, 0.928, 0.7644], ["S", "2i", 0.4084, 0.577, 0.0759]], "relaxed_in": "r²SCAN+rVV10", "starting_structure": "a calculated one from the Materials Project"}, "values": {"band_gap_eV": 1.92, "gap_type": "indirect", "valence_top_at": "zone-boundary point k = (0, 0, 0.5)", "conduction_bottom_at": "zone-boundary point k = (0.5, 0.5, 0)", "least_direct_gap_eV": 2.31, "least_direct_gap_at": "near k = (0.54, 0.32, 0.13)", "band_gap_with_spin_orbit_eV": 1.91, "least_direct_gap_with_spin_orbit_eV": 2.29}, "measured": ["The measured optical gap is 2.05 eV, at an unstated temperature, taken here to be of the form with space group P-1 (quoted by He et al., arXiv:1904.12431, 2019).", "A measured optical gap includes the effect of vibrations, which usually narrow it, by as much as 1 eV in the widest gaps. The exciton's binding lowers it too, and only some calculations include that. It can lie above a calculated one where the gap is indirect or forbidden, or where it is read from a Tauc plot, which depends on the kind of transition that is assumed.", "Measured: band gap 2.05 eV (experimental gap quoted from McCarthy and Kanatzidis)."], "ground_state": {"method": "r²SCAN+rVV10", "program": "dft", "energy_above_hull_meV_per_atom": 0, "band_gap_eV": 1.43, "band_gap_with_spin_orbit_eV": 1.42, "magnetic_order": "none"}, "run_times": {"this_property": ["HSE06 single point with band energies (14 atoms, 40 k-points, bands at 6 k-points): 20 s on 32 vCPUs (AMD EPYC).", "HSE06 single point with band energies (14 atoms, 12 k-points, bands at 3 k-points): 15 s on 16 vCPUs (AMD EPYC).", "HSE06+SOC single point with band energies (14 atoms, 12 k-points, bands at 3 k-points): 3.8 min on 16 vCPUs (Intel Xeon).", "Together these used 75 vCPU-minutes."]}}